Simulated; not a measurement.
{"formula": "YMg16Al12", "space_group": "R3m", "property": "orbital make-up of the electronic states", "method": {"name": "r²SCAN, with Löwdin's projections of the states", "program": "our DFT code", "known_error": "In our tests on 61 crystals, our DFT code and VASP agreed within 0.05 eV on a centre and 1 point on a share nine times in ten, but another choice of orbitals often changes a share by 10 to 60% of itself, and typically moves a centre by 0.1 eV, or by 0.3 for an early metal's d and 0.7 for a metal's p."}, "notes": ["Our DFT code projects the states on free atoms' orbitals, made orthogonal by Löwdin's method, and our own script averages over energy, so counts and shares are approximate.", "A shell's centre is the mean energy of the middle 80% of its filled states, over all its element's atoms, and its marks are the means around their 10% and 90% points. Its count includes its share of the bonds, so a formally empty shell has one too.", "Energies are from the Fermi level, and states are counted down to −17 eV. A shell may have gaps between its marks, so its centre is a mean and needn't be a level. Weight in a distant band can pull a mark far out, and the centre too.", "Densities of states are of both spins, and are converged to about 5%, except beside narrow peaks and in dips. Those at the Fermi level are averaged over about 0.1 eV, so beside a steep edge they take in its tail.", "The d shell of Y is wide enough to take in part of the neighbours' states, so its weight in the filled states and at the Fermi level can be too high."], "caution": "Some of these results are doubtful; see the notes after them.", "structure": {"cell": {"a": 14.997, "c": 8.901}, "sites": [["Y", "3a", 0, 0, 0.0013], ["Mg", "3a", 0, 0, 0.3761], ["Mg", "9b", 0.1336, 0.8664, 0.9242], ["Mg", "9b", 0.2193, 0.7807, 0.1573], ["Mg", "9b", 0.2233, 0.7767, 0.5392], ["Mg", "18c", 0.0059, 0.3066, 0.6788], ["Al", "9b", 0.0612, 0.9388, 0.6838], ["Al", "9b", 0.1209, 0.8791, 0.4413], ["Al", "18c", 0.1522, 0.4838, 0.8562]], "relaxed_in": "r²SCAN", "starting_structure": "a calculated one from the Alexandria database"}, "values": {"filled_shells": {"Y 4d": {"electrons_per_atom": 2.7, "centre_eV": -2.13, "lower_mark_eV": -5.5, "upper_mark_eV": -0.4}, "Al 3p": {"electrons_per_atom": 3.0, "centre_eV": -3.22, "lower_mark_eV": -6.5, "upper_mark_eV": -0.9}}, "states_at_the_fermi_level_per_eV_per_atom": 0.29, "mean_states_per_eV_per_atom_in_ranges_from_the_fermi_level": {"−1.5 to 0 eV": 0.34, "−0.3 to 0 eV": 0.3, "0 to 0.3 eV": 0.4, "0 to 1.5 eV": 0.46}, "shares_at_the_fermi_level_percent": {"Al 3p": 36, "Y 4d": 8, "the rest": 56}, "states_at_the_fermi_level_per_eV_per_atom_of_its_element": {"Y 4d": 0.68, "Al 3p": 0.25}}, "ground_state": {"method": "r²SCAN", "program": "our DFT code", "energy_above_hull_meV_per_atom": 12, "magnetic_order": "none"}, "notes_on_the_results": {"notes": ["Within 1.5 eV of the Fermi level the density of states, per eV and atom and averaged over about 0.1 eV, is highest (0.51) at +1.35 eV. Within 1.5 eV of the Fermi level it is lowest (0.26) at −0.75 eV.", "The rest of the states lies in shells that aren't named, such as most elements' outer s, or in no orbital, as between the atoms. At the Fermi level it is so large that the named shells are a poor description. Most metals' empty p shells aren't projected on, so their neighbours' counts and shares take in part of that weight.", "The remaining notes are on the crystal's structure and ground state.", "Another structure of this formula, one from the Materials Project in space group I-43m, lies 6 meV per atom below the crystal."]}, "run_times": {"this_property": ["Our DFT code, r²SCAN single point with density of states (29 atoms, 5×5×5 k-mesh, 9×9×9 k-mesh for the density of states): 2.9 min on 16 vCPUs (Intel Xeon)."]}}